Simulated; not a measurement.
{"formula": "HfTiCo2Sb2", "space_group": "Pm", "property": "Bader charges", "method": {"name": "r²SCAN, with Bader's analysis of the density", "program": "our DFT code", "known_error": "In our tests on over 100 crystals, our DFT code's and VASP's mean charges of an element differed by 0.01 e in the median, and by about 0.3 e at most, in perchlorates, where our DFT code's match a calculation with all the electrons."}, "notes": ["Sites are numbered by element in the order of the structure's list, and are given only where an element's atoms differ by 0.05 e or more.", "A Bader charge is not an oxidation state: in a salt it's usually smaller, and in an alloy it also counts how the atoms share the space.", "Our own script averages the atoms' charges, and gives any maximum of the density on a bond between two like atoms of a non-metal or metalloid to those atoms.", "The values leave out spin–orbit coupling.", "The remaining notes are on the crystal's structure and ground state.", "r²SCAN puts the magnetic metals Cr, Fe and Co too low in energy beside many of their compounds, so one that has been made can seem unstable, most of all where that element is among its competing phases.", "The gap in r²SCAN is typically 20 to 30% too narrow, by our tests."], "values": {"mean_charges_e": {"Hf": 1.56, "Ti": 1.38, "Co": -0.96, "Sb": -0.51}, "charges_of_unlike_sites_e": {"Co1": -0.99, "Co2": -0.95, "Co3": -0.93, "Co4": -0.96, "Co5": -0.97, "Co6": -0.98, "Co7": -0.91, "Co8": -0.99, "Sb1": -0.46, "Sb2": -0.53, "Sb3": -0.46, "Sb4": -0.48, "Sb5": -0.58, "Sb6": -0.5, "Sb7": -0.53, "Sb8": -0.5}, "mean_basin_volumes_Å3": {"Hf": 14.2, "Ti": 11.0, "Co": 15.6, "Sb": 24.4}}, "structure": {"cell": {"a": 8.407, "b": 4.205, "c": 12.608, "beta": 109.46}, "sites": [["Hf", "1a", 0, 0, 0], ["Hf", "1a", 0.2498, 0, 0.4984], ["Hf", "1a", 0.502, 0, 0.0013], ["Hf", "1b", 0.1242, 0.5, 0.7482], ["Ti", "1a", 0.7509, 0, 0.5003], ["Ti", "1b", 0.376, 0.5, 0.2514], ["Ti", "1b", 0.6269, 0.5, 0.7504], ["Ti", "1b", 0.8761, 0.5, 0.2501], ["Co", "1a", 0.0563, 0, 0.6211], ["Co", "1a", 0.3161, 0, 0.1292], ["Co", "1a", 0.5669, 0, 0.625], ["Co", "1a", 0.8148, 0, 0.1298], ["Co", "1b", 0.1873, 0.5, 0.3711], ["Co", "1b", 0.4418, 0.5, 0.873], ["Co", "1b", 0.687, 0.5, 0.3752], ["Co", "1b", 0.9326, 0.5, 0.8732], ["Sb", "1a", 0.1258, 0, 0.2498], ["Sb", "1a", 0.3797, 0, 0.7485], ["Sb", "1a", 0.6273, 0, 0.254], ["Sb", "1a", 0.8704, 0, 0.7476], ["Sb", "1b", 0.2521, 0.5, 0.0025], ["Sb", "1b", 0.505, 0.5, 0.5001], ["Sb", "1b", 0.7515, 0.5, 0.0019], ["Sb", "1b", 0.9942, 0.5, 0.4957]], "relaxed_in": "r²SCAN", "starting_structure": "a calculated one from the Open Quantum Materials Database"}, "ground_state": {"method": "r²SCAN", "program": "our DFT code", "energy_above_hull_meV_per_atom": 9, "magnetic_order": "none"}, "run_times": {"this_property": ["Our DFT code, r²SCAN single point with Bader charges (24 atoms, 120 k-points): 1.8 min on 16 vCPUs (AMD EPYC)."]}}